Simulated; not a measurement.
{"material": "amorphous Ta₂O₅ on monolayer WSe₂", "family": "amorphous insulators on monolayer channels", "design": {"channel": "WSe2", "host": "Ta", "guest": null, "share": 0.2, "nitrogen": 0}, "what": "one periodic stack of amorphous Ta₂O₅ and monolayer WSe₂, with two interfaces", "formula": "Ta34W12H8O89Se24", "method": "A stack is periodic, with one perfect trigonal prismatic sheet of 12 formula units between the two faces of a film of the insulator. The film was melted and quenched alone by the learned potential PET-MAD, with every mass set to 25 u, and four hydrogens on each face, which extra anions balance (two H₂O in an oxide). Restraints kept it within 21 Å, the anions apart, and each hydrogen on an anion near its face. That potential, with D3's dispersion, laid the sheet on the film and set the stack's height. Then r²SCAN+rVV10 relaxed its atoms for up to about eight steps at Γ, and r²SCAN at one other k-point lined up the sheet and the film's middle by the potentials at their atoms. The insulator's edges are medians over 6 cells of the glass alone, which PET-MAD quenched and r²SCAN relaxed. They are from PBE0 with 1/ε∞ of exact exchange, in one snapshot of PET-MAD's zero-point and 300 K vibrations. The sheet is cut from the 2H crystal, as r²SCAN+rVV10 relaxes that. Its edges are the free sheet's in HSE06, each moved as spin–orbit coupling moves r²SCAN's. The code is our DFT code, but for the crystal, the spin–orbit shifts and the glass's ε∞, which are VASP's.", "check_against_measurements": {"summary": "This method failed its check, against 20 barriers for holes by photoemission on MoS₂ and WS₂ of one or more layers. A change of insulator was 1.31 eV off (root mean square), where 0.5 was allowed and predicting no change gives 1.28. The values were 1.0 eV off, and the worst, one each of TiO₂ and ZnO, 2.5 eV. Three changes of channel on silica were 0.95 eV off, against 0.57. Six conduction edges by internal photoemission were from 0.4 eV too low to 1.4 eV too high. These figures are from before hydrogen was tethered to the anions in the melt. The channel's gap, which the barrier for electrons subtracts, is unchecked, as are the density, the permittivity and the bonds.", "properties": {}}, "caveats": ["The barriers rest on the dipoles of the film's faces, which the potential and the assumed amount of hydrogen set, and the standard errors leave that out. The potential feels no long-range field, and nothing keeps a film unpolarised. So a stack's barriers are for the film's middle, between faces whose own can differ by 2 eV. An insulator that is grown on a sheet may meet it quite differently, and its screening of the sheet's gap isn't included.", "A stack has a gap if r²SCAN gives it over 0.3 eV at its one k-point. The others are averaged in, and the mean is unsound if they are the majority.", "By our own rule, a cell is partly crystallised if its cations' strongest Bragg peak is over half a perfect crystal's. Glassy ones have 0.15 to 0.4 of it, and some lie between.", "The hybrid's gaps of these glasses can miss those of real films by about 2 eV either way. Silica's is 9.9 eV against a measured 8.9 (Afanas'ev and Stesmans, 2000).", "The quick quench leaves defects in some films, such as molecules of water, or silicon with under four anions."], "this_stack": {"electron_barrier_ev": 0.305, "hole_barrier_ev": 3.612, "r2scan_gap_at_one_k_point_ev": 1.623}, "mean_of_all_stacks": {"electron_barrier_ev": 0.277, "hole_barrier_ev": 3.639, "percent_with_a_gap": 100.0}, "partly_crystallised": false, "strongest_bragg_peak_of_the_cations": 0.385, "closest_pair_across_without_hydrogen": {"atoms": "Se–O", "angstrom": 2.88}, "hydrogens_on_no_anion": 0, "quench_ps": 14.1, "structure_from_learned_potential": {"lattice_angstrom": [[11.424, 0.0, 0.0], [-5.712, 9.894, 0.0], [0.0, 0.0, 24.722]], "sites_fractional": [["W", 0.1726, 0.6557, 0.063], ["Se", 0.839, 0.3205, 0.9961], ["Se", 0.8397, 0.3219, 0.1304], ["W", 0.3392, 0.9877, 0.0634], ["Se", 0.0057, 0.6548, 0.9957], ["Se", 0.0057, 0.6539, 0.1307], ["W", 0.1723, 0.154, 0.063], ["Se", 0.8407, 0.821, 0.9966], ["Se", 0.8388, 0.8211, 0.1306], ["W", 0.3386, 0.4877, 0.0634], ["Se", 0.0057, 0.1544, 0.9958], ["Se", 0.0049, 0.1539, 0.1297], ["W", 0.5055, 0.8216, 0.0633], ["Se", 0.1728, 0.4883, 0.996], ["Se", 0.1721, 0.489, 0.1299], ["W", 0.5063, 0.3206, 0.0628], ["Se", 0.1724, 0.9871, 0.9962], ["Se", 0.1727, 0.9885, 0.1308], ["W", 0.6729, 0.6545, 0.0631], ["Se", 0.339, 0.3211, 0.9959], ["Se", 0.34, 0.3211, 0.1298], ["W", 0.8389, 0.9873, 0.0631], ["Se", 0.505, 0.6536, 0.9969], ["Se", 0.5058, 0.6544, 0.1302], ["W", 0.6719, 0.1549, 0.0637], ["Se", 0.3398, 0.8216, 0.9956], ["Se", 0.339, 0.8213, 0.1307], ["W", 0.8394, 0.488, 0.063], ["Se", 0.506, 0.1536, 0.9957], ["Se", 0.5054, 0.1548, 0.1308], ["W", 0.0065, 0.8209, 0.0638], ["Se", 0.6726, 0.488, 0.9955], ["Se", 0.6728, 0.4879, 0.1298], ["W", 0.0059, 0.3214, 0.0631], ["Se", 0.6727, 0.9892, 0.9969], ["Se", 0.6725, 0.9879, 0.1308], ["O", 0.7837, 0.6496, 0.6039], ["O", 0.9022, 0.5544, 0.2967], ["O", 0.1162, 0.0992, 0.4362], ["Ta", 0.4533, 0.4423, 0.6846], ["O", 0.3123, 0.5843, 0.3073], ["O", 0.4272, 0.4809, 0.4453], ["Ta", 0.965, 0.3484, 0.4549], ["Ta", 0.4827, 0.7557, 0.3248], ["Ta", 0.7333, 0.468, 0.6125], ["O", 0.0378, 0.3888, 0.7079], ["O", 0.5682, 0.0848, 0.5323], ["Ta", 0.6766, 0.0408, 0.7347], ["O", 0.1468, 0.3092, 0.23], ["O", 0.6621, 0.9112, 0.3249], ["O", 0.8264, 0.9233, 0.4376], ["Ta", 0.9967, 0.8372, 0.7203], ["O", 0.2563, 0.6605, 0.7019], ["Ta", 0.5688, 0.8131, 0.8547], ["Ta", 0.1573, 0.7311, 0.4535], ["O", 0.6464, 0.2313, 0.6101], ["O", 0.0721, 0.5575, 0.493], ["O", 0.8297, 0.8546, 0.6917], ["O", 0.1443, 0.9557, 0.3541], ["O", 0.6422, 0.0123, 0.423], ["O", 0.8283, 0.4237, 0.5626], ["O", 0.0689, 0.1729, 0.8203], ["O", 0.5603, 0.8113, 0.7128], ["O", 0.1394, 0.354, 0.6095], ["O", 0.8761, 0.1338, 0.7257], ["O", 0.8687, 0.2562, 0.8184], ["Ta", 0.0068, 0.2143, 0.6561], ["O", 0.3327, 0.3469, 0.8328], ["O", 0.4179, 0.0304, 0.4126], ["O", 0.3707, 0.5025, 0.7396], ["O", 0.5887, 0.3926, 0.6679], ["O", 0.3394, 0.3179, 0.6278], ["O", 0.8675, 0.2208, 0.6211], ["Ta", 0.7567, 0.5796, 0.3131], ["Ta", 0.5016, 0.9772, 0.4712], ["O", 0.9246, 0.9912, 0.3467], ["O", 0.5276, 0.8324, 0.498], ["O", 0.5427, 0.6949, 0.2636], ["Ta", 0.7432, 0.8904, 0.5128], ["O", 0.431, 0.5792, 0.64], ["O", 0.6298, 0.0313, 0.6639], ["O", 0.1687, 0.0519, 0.8614], ["Ta", 0.25, 0.2944, 0.4347], ["Ta", 0.8652, 0.3766, 0.3288], ["O", 0.8006, 0.7365, 0.2701], ["O", 0.3883, 0.6549, 0.8656], ["O", 0.5773, 0.502, 0.3558], ["O", 0.9288, 0.1951, 0.4176], ["Ta", 0.7931, 0.0368, 0.3744], ["O", 0.3586, 0.1131, 0.8018], ["O", 0.7951, 0.1866, 0.3333], ["O", 0.9765, 0.3216, 0.5339], ["O", 0.3772, 0.2677, 0.3884], ["O", 0.0383, 0.8078, 0.4483], ["O", 0.3221, 0.5793, 0.538], ["O", 0.384, 0.2782, 0.7334], ["O", 0.5707, 0.3985, 0.5603], ["O", 0.563, 0.6563, 0.8077], ["O", 0.1204, 0.0005, 0.7495], ["O", 0.9067, 0.8919, 0.535], ["O", 0.6992, 0.8362, 0.5893], ["O", 0.1373, 0.2368, 0.7254], ["O", 0.855, 0.7558, 0.7772], ["Ta", 0.7939, 0.3703, 0.8015], ["O", 0.5154, 0.7068, 0.3926], ["O", 0.2911, 0.6598, 0.4372], ["O", 0.6158, 0.3493, 0.7927], ["O", 0.4333, 0.0945, 0.6826], ["O", 0.8087, 0.6893, 0.3791], ["O", 0.6198, 0.6015, 0.7093], ["O", 0.1768, 0.3186, 0.366], ["O", 0.6743, 0.8196, 0.9064], ["O", 0.0214, 0.8458, 0.6448], ["Ta", 0.6447, 0.5842, 0.4275], ["O", 0.9422, 0.4483, 0.3953], ["O", 0.4063, 0.1244, 0.3069], ["Ta", 0.1384, 0.4816, 0.5605], ["Ta", 0.1969, 0.4, 0.2992], ["Ta", 0.6982, 0.755, 0.7507], ["O", 0.7842, 0.2748, 0.4773], ["Ta", 0.7755, 0.2317, 0.5545], ["Ta", 0.5015, 0.1863, 0.752], ["Ta", 0.0474, 0.5603, 0.6945], ["O", 0.0763, 0.7304, 0.7262], ["O", 0.0281, 0.4, 0.2956], ["Ta", 0.8684, 0.8493, 0.6095], ["Ta", 0.0232, 0.2803, 0.7783], ["O", 0.1578, 0.3797, 0.4661], ["O", 0.297, 0.2551, 0.5067], ["O", 0.4021, 0.8688, 0.316], ["O", 0.3482, 0.3498, 0.288], ["O", 0.3678, 0.092, 0.5796], ["O", 0.7798, 0.0632, 0.5281], ["O", 0.1094, 0.5729, 0.6154], ["Ta", 0.4147, 0.7243, 0.6644], ["Ta", 0.3523, 0.512, 0.8143], ["O", 0.9375, 0.5028, 0.7664], ["Ta", 0.4699, 0.3136, 0.3224], ["Ta", 0.3948, 0.2651, 0.5671], ["Ta", 0.4923, 0.0529, 0.6198], ["Ta", 0.3181, 0.9598, 0.3504], ["O", 0.8071, 0.4371, 0.8729], ["Ta", 0.4217, 0.6411, 0.4705], ["O", 0.4149, 0.8548, 0.616], ["O", 0.704, 0.2299, 0.7397], ["Ta", 0.2271, 0.1763, 0.7847], ["O", 0.6822, 0.3613, 0.3276], ["O", 0.5183, 0.0229, 0.7711], ["O", 0.1984, 0.7758, 0.3812], ["O", 0.6297, 0.6909, 0.4867], ["O", 0.8786, 0.5132, 0.6644], ["Ta", 0.006, 0.9344, 0.4044], ["O", 0.9795, 0.0553, 0.6268], ["O", 0.3058, 0.8635, 0.4913], ["O", 0.6062, 0.4675, 0.2585], ["O", 0.6991, 0.9174, 0.7921], ["O", 0.528, 0.9509, 0.8729], ["O", 0.6878, 0.4749, 0.4569], ["O", 0.1632, 0.4479, 0.8081], ["H", 0.85, 0.8248, 0.2872], ["H", 0.6392, 0.744, 0.2567], ["H", 0.2074, 0.2787, 0.2181], ["H", 0.5588, 0.5135, 0.2463], ["H", 0.0733, 0.007, 0.8695], ["H", 0.7405, 0.4406, 0.8956], ["H", 0.4965, 0.9848, 0.8434], ["H", 0.2013, 0.9886, 0.8621]]}, "structure_after_r2scan": {"lattice_angstrom": [[11.424, 0.0, 0.0], [-5.712, 9.894, 0.0], [0.0, 0.0, 24.722]], "sites_fractional": [["W", 0.1752, 0.6333, 0.0638], ["Se", 0.8412, 0.2982, 0.9968], ["Se", 0.843, 0.3003, 0.1323], ["W", 0.3425, 0.9659, 0.0644], ["Se", 0.0083, 0.6327, 0.9963], ["Se", 0.0086, 0.6324, 0.1318], ["W", 0.1745, 0.1324, 0.064], ["Se", 0.8423, 0.7991, 0.9963], ["Se", 0.841, 0.7988, 0.1316], ["W", 0.341, 0.4655, 0.0641], ["Se", 0.0078, 0.1321, 0.9962], ["Se", 0.0066, 0.1309, 0.131], ["W", 0.5082, 0.7991, 0.0642], ["Se", 0.1749, 0.4659, 0.9963], ["Se", 0.1748, 0.4673, 0.1312], ["W", 0.5076, 0.2983, 0.0642], ["Se", 0.1751, 0.9651, 0.997], ["Se", 0.1747, 0.9656, 0.1317], ["W", 0.6752, 0.6329, 0.0637], ["Se", 0.3414, 0.299, 0.9965], ["Se", 0.3412, 0.2989, 0.1317], ["W", 0.8409, 0.9649, 0.0638], ["Se", 0.5072, 0.6316, 0.9968], ["Se", 0.5083, 0.6318, 0.1314], ["W", 0.6749, 0.1336, 0.0652], ["Se", 0.3423, 0.7998, 0.9964], ["Se", 0.3416, 0.7988, 0.1319], ["W", 0.8426, 0.4659, 0.064], ["Se", 0.5089, 0.1325, 0.9968], ["Se", 0.5077, 0.1328, 0.1325], ["W", 0.0076, 0.7984, 0.0643], ["Se", 0.6747, 0.465, 0.9967], ["Se", 0.6758, 0.4661, 0.131], ["W", 0.0084, 0.2992, 0.0641], ["Se", 0.6747, 0.9684, 0.9976], ["Se", 0.675, 0.9653, 0.1321], ["O", 0.7805, 0.6533, 0.6049], ["O", 0.9019, 0.5632, 0.2973], ["O", 0.1164, 0.1102, 0.4364], ["Ta", 0.4499, 0.4469, 0.6842], ["O", 0.312, 0.5916, 0.304], ["O", 0.4263, 0.4899, 0.4455], ["Ta", 0.9626, 0.3543, 0.4543], ["Ta", 0.4801, 0.7614, 0.3227], ["Ta", 0.7296, 0.4711, 0.6139], ["O", 0.041, 0.3933, 0.7047], ["O", 0.569, 0.091, 0.532], ["Ta", 0.6744, 0.0452, 0.7342], ["O", 0.1313, 0.2932, 0.235], ["O", 0.661, 0.9174, 0.3248], ["O", 0.8274, 0.9314, 0.4373], ["Ta", 0.9954, 0.8401, 0.72], ["O", 0.2561, 0.6646, 0.7022], ["Ta", 0.5698, 0.8136, 0.8547], ["Ta", 0.1569, 0.7403, 0.4533], ["O", 0.6442, 0.2358, 0.6102], ["O", 0.0717, 0.5664, 0.493], ["O", 0.8292, 0.8604, 0.6909], ["O", 0.1443, 0.9648, 0.3544], ["O", 0.6444, 0.0219, 0.4225], ["O", 0.8226, 0.4292, 0.5621], ["O", 0.0653, 0.1783, 0.818], ["O", 0.559, 0.8156, 0.71], ["O", 0.1379, 0.3564, 0.6064], ["O", 0.8744, 0.1399, 0.7233], ["O", 0.8611, 0.2523, 0.8167], ["Ta", 0.009, 0.2196, 0.6545], ["O", 0.3288, 0.3511, 0.8314], ["O", 0.4191, 0.0401, 0.411], ["O", 0.3679, 0.5055, 0.7383], ["O", 0.586, 0.3916, 0.6703], ["O", 0.3337, 0.317, 0.6289], ["O", 0.8664, 0.2245, 0.6201], ["Ta", 0.756, 0.5884, 0.3131], ["Ta", 0.5027, 0.9872, 0.4698], ["O", 0.9245, 0.9972, 0.3465], ["O", 0.527, 0.8412, 0.4966], ["O", 0.5455, 0.7041, 0.2625], ["Ta", 0.7434, 0.8976, 0.5121], ["O", 0.4273, 0.5807, 0.638], ["O", 0.6275, 0.0372, 0.6632], ["O", 0.173, 0.068, 0.8619], ["Ta", 0.2502, 0.3041, 0.435], ["Ta", 0.8662, 0.3851, 0.3273], ["O", 0.8016, 0.7462, 0.2712], ["O", 0.3886, 0.6558, 0.866], ["O", 0.5761, 0.5096, 0.3567], ["O", 0.9285, 0.2013, 0.4176], ["Ta", 0.7926, 0.0448, 0.3725], ["O", 0.3586, 0.1203, 0.8003], ["O", 0.7957, 0.1937, 0.3322], ["O", 0.9729, 0.33, 0.5336], ["O", 0.375, 0.2767, 0.3882], ["O", 0.0391, 0.818, 0.4487], ["O", 0.3247, 0.5884, 0.5369], ["O", 0.3813, 0.2834, 0.733], ["O", 0.5672, 0.4054, 0.5622], ["O", 0.5594, 0.6607, 0.8045], ["O", 0.1188, 0.0047, 0.7486], ["O", 0.9061, 0.8968, 0.5345], ["O", 0.6982, 0.8412, 0.5881], ["O", 0.1347, 0.2399, 0.7238], ["O", 0.8515, 0.7535, 0.7749], ["Ta", 0.7936, 0.3738, 0.8014], ["O", 0.5106, 0.7137, 0.3913], ["O", 0.2873, 0.6656, 0.4367], ["O", 0.6164, 0.3557, 0.7921], ["O", 0.4281, 0.0968, 0.6816], ["O", 0.8068, 0.6915, 0.3803], ["O", 0.618, 0.6071, 0.7063], ["O", 0.1786, 0.3356, 0.3676], ["O", 0.6759, 0.8157, 0.905], ["O", 0.0194, 0.8486, 0.6441], ["Ta", 0.6428, 0.5872, 0.4285], ["O", 0.9417, 0.4538, 0.3943], ["O", 0.4059, 0.134, 0.3066], ["Ta", 0.1395, 0.4874, 0.5581], ["Ta", 0.1955, 0.4055, 0.2984], ["Ta", 0.697, 0.7587, 0.7493], ["O", 0.7822, 0.2804, 0.4768], ["Ta", 0.7744, 0.2381, 0.555], ["Ta", 0.5021, 0.1963, 0.7502], ["Ta", 0.0484, 0.5641, 0.6936], ["O", 0.074, 0.7323, 0.7258], ["O", 0.0281, 0.4101, 0.2943], ["Ta", 0.8679, 0.8537, 0.609], ["Ta", 0.0179, 0.284, 0.7765], ["O", 0.1561, 0.3866, 0.4696], ["O", 0.299, 0.2655, 0.5064], ["O", 0.4013, 0.8766, 0.3151], ["O", 0.3478, 0.3598, 0.2886], ["O", 0.3672, 0.0971, 0.5784], ["O", 0.7803, 0.0699, 0.5278], ["O", 0.1112, 0.5768, 0.6146], ["Ta", 0.4123, 0.7267, 0.6628], ["Ta", 0.3473, 0.5158, 0.8138], ["O", 0.9412, 0.5007, 0.7654], ["Ta", 0.4699, 0.3226, 0.3219], ["Ta", 0.3919, 0.27, 0.5675], ["Ta", 0.4891, 0.0564, 0.6195], ["Ta", 0.3184, 0.9684, 0.3489], ["O", 0.8134, 0.4431, 0.8717], ["Ta", 0.421, 0.651, 0.469], ["O", 0.4125, 0.8584, 0.6154], ["O", 0.7028, 0.2362, 0.7385], ["Ta", 0.2249, 0.1797, 0.7842], ["O", 0.6819, 0.3703, 0.3278], ["O", 0.518, 0.0301, 0.7694], ["O", 0.1981, 0.7855, 0.3813], ["O", 0.6294, 0.6992, 0.4857], ["O", 0.8787, 0.5171, 0.6637], ["Ta", 0.0076, 0.9449, 0.4047], ["O", 0.979, 0.0593, 0.6256], ["O", 0.3065, 0.8737, 0.4903], ["O", 0.6031, 0.4753, 0.2594], ["O", 0.6979, 0.9201, 0.7898], ["O", 0.5343, 0.9551, 0.8725], ["O", 0.6806, 0.4748, 0.4584], ["O", 0.1597, 0.452, 0.806], ["H", 0.853, 0.8365, 0.2867], ["H", 0.6424, 0.7537, 0.256], ["H", 0.1859, 0.2566, 0.2219], ["H", 0.5567, 0.5212, 0.2457], ["H", 0.098, 0.0536, 0.8847], ["H", 0.7591, 0.4431, 0.9016], ["H", 0.4951, 0.986, 0.845], ["H", 0.2236, 0.0297, 0.8778]]}, "definitions": "The barrier for holes is the channel's valence edge less the insulator's, and that for electrons is the insulator's conduction edge less the channel's. By our own rule, the glass's valence edge passes over one filled level for every 20 anions, which in oxides usually puts it 0.2 to 0.7 eV under the highest, and with nitrogen can put it further. Its conduction edge passes over up to as many empty levels that are spread over fewer than ten atoms.", "run_times": ["r²SCAN and HSE06 on the channel in our DFT code, 2 runs (3 to 12 atoms): 24 to 45 s each on 16 vCPUs (AMD EPYC, Intel Xeon).", "melt, quench and vibrations of the glass with PET-MAD, 6 runs (98 atoms): 900 to 1,981 s each on 4 vCPUs (AMD EPYC, Intel Xeon).", "r²SCAN relaxation of the glass in our DFT code, 6 runs (98 atoms): 135 to 507 s each on 16 vCPUs (AMD EPYC, Intel Xeon).", "levels of the glass in our DFT code, once with HSE06 and twice with dielectric-dependent PBE0, 6 runs (98 atoms): 205 to 414 s each on 16 vCPUs (AMD EPYC).", "melt and quench of the film with PET-MAD, 16 runs (131 atoms): 1,099 to 2,170 s each on 4 vCPUs (AMD EPYC, Intel Xeon).", "relaxation of the sheet on the film with PET-MAD and D3, 16 runs (167 atoms): 365 to 688 s each on 4 vCPUs (AMD EPYC).", "r²SCAN+rVV10 relaxation of the stack in our DFT code, 16 runs (167 atoms): 73 to 326 s each on 16 vCPUs (AMD EPYC, Intel Xeon)."]}